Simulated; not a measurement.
{"formula": "K4P4O12·2H2O", "space_group": "P-1", "property": "effective masses", "method": {"name": "r²SCAN without spin–orbit coupling or phonons, as the bare bands' conductivity masses, averaged over each edge's carriers at 300 K", "program": "The DFT code and BoltzTraP2 26.3.1", "known_error": "We have no test on bands as narrow as its holes', whose masses depend strongly on the functional, and whose real carriers often hop as small polarons, while in our tests the electrons' masses of 12 semiconductors were 8% off HSE06's."}, "notes": ["A carrier's mass is the harmonic mean over directions.", "The distance to the next band is the least at one k-point, among the states within 0.1 eV of the edge.", "A density-of-states mass gives the effective density of states at 300 K, and can lie under the conductivity mass where a band isn't parabolic.", "Values are capped at 50 mₑ. A heavier mass is only rough, and the interpolation's noise can make it far too light.", "The remaining notes are on the crystal's structure and ground state.", "The gap in r²SCAN is typically 20 to 30% too narrow, by our tests."], "caution": "Some of these results are doubtful; see the notes after them.", "values": {"electron_mass_mₑ": 0.55, "electron_masses_by_direction_mₑ": {"at 10° from the normal to the ab plane": 0.58, "across that direction": 0.54}, "electron_density_of_states_mass_mₑ": 0.55, "effective_density_of_conduction_states_at_300_K_per_cm3": 1e+19, "conduction_bottom_at": "Γ", "distance_to_the_next_conduction_band_eV": 1.01, "hole_mass_mₑ": "over 50", "hole_masses_by_direction_mₑ": {"at 4° from c": 26, "at 11° from a": "over 50", "at 11° from the normal to the ac plane": "over 50"}, "hole_density_of_states_mass_mₑ": 16, "effective_density_of_valence_states_at_300_K_per_cm3": 1.5e+21, "valence_top_at": "Γ", "distance_to_the_next_valence_band_eV": 0.0}, "structure": {"cell": {"a": 8.131, "b": 8.205, "c": 11.18, "alpha": 82.37, "beta": 84.29, "gamma": 88.85}, "sites": [["K", "2i", 0.1137, 0.202, 0.0701], ["K", "2i", 0.2139, 0.3762, 0.4258], ["K", "2i", 0.253, 0.7939, 0.552], ["K", "2i", 0.3195, 0.7184, 0.0476], ["H", "2i", 0.236, 0.0133, 0.3196], ["H", "2i", 0.4036, 0.0544, 0.3579], ["H", "2i", 0.4313, 0.3818, 0.1663], ["H", "2i", 0.48, 0.2011, 0.1826], ["P", "2i", 0.0209, 0.7859, 0.2825], ["P", "2i", 0.1254, 0.504, 0.7965], ["P", "2i", 0.2827, 0.0441, 0.7857], ["P", "2i", 0.4419, 0.3605, 0.6979], ["O", "2i", 0.0236, 0.3311, 0.8153], ["O", "2i", 0.0242, 0.6385, 0.7373], ["O", "2i", 0.0509, 0.6879, 0.3999], ["O", "2i", 0.1477, 0.902, 0.2165], ["O", "2i", 0.1517, 0.1158, 0.6923], ["O", "2i", 0.1875, 0.5155, 0.9152], ["O", "2i", 0.1989, 0.9845, 0.9072], ["O", "2i", 0.2727, 0.4696, 0.6934], ["O", "2i", 0.2856, 0.0613, 0.383], ["O", "2i", 0.3847, 0.2069, 0.7998], ["O", "2i", 0.3926, 0.9294, 0.7212], ["O", "2i", 0.4226, 0.2816, 0.1289], ["O", "2i", 0.4313, 0.5505, 0.249], ["O", "2i", 0.4776, 0.3088, 0.576]], "relaxed_in": "r²SCAN", "starting_structure": "a measured one from the Crystallography Open Database"}, "ground_state": {"method": "r²SCAN", "program": "dft", "energy_above_hull_meV_per_atom": 30, "magnetic_order": "none"}, "notes_on_the_results": {"notes": ["Holes, whose edge lies at Γ: 25.8 mₑ at 4° from c, 80 at 11° from a and 230 at 11° from the normal to the ac plane, with a harmonic mean of 54. Their density-of-states mass, with all bands and valleys, is 15.6 mₑ. At the edge's own wavevector, the next band lies 0.09 eV lower. Among the states within 0.1 eV of the edge, that vertical distance falls to zero.", "A check of the slopes at some points suggests that the interpolation makes the holes about 8% too heavy."]}, "run_times": {"this_property": ["r²SCAN single point with band energies, 5 runs (52 atoms, 18 k-points): from 28 s (bands at 38 k-points) to 92 s (bands at 320 k-points) on 16 vCPUs (AMD EPYC), summing to 5.8 min.", "BoltzTraP2, band interpolation and Boltzmann transport (52 atoms, 14 bands, 431 irreducible k-points): 4 s on 4 vCPUs (AMD EPYC).", "Together these used 93 vCPU-minutes."]}}